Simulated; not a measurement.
{"material": "CoSn₂ on Ga₂AsSb(001)", "family": "metallic compounds on III–V and II–VI semiconductors", "design": {"semiconductor": "Ga2AsSb", "face": "(001)", "contact": "CoSn2"}, "name": "CoSn₂ on Ga₂AsSb(001)", "semiconductor": "Ga2AsSb", "semiconductor_face": "(001)", "contact": "CoSn2", "contact_structure": "relaxed from COD 1524261", "contact_space_group": "I4/mcm", "spin": "none, so any magnetic order is left out", "terminating_element": null, "segregated_element": null, "method": "Periodic cells of alternating semiconductor and contact, each with two interfaces and its own orientation of the contact, which takes the strain. The learned potential PET-MAD chose each cell's endings and arrangement. Our DFT code then relaxed all but the semiconductor's middle in r²SCAN (PAW, 480 eV). A barrier joins r²SCAN's Fermi level to the bulk's HSE06 band edges through the electrostatic potential in that middle, with spin–orbit coupling in the valence edge. It and the interface energy are means of the cell's two interfaces. The interface energy is against the bulk semiconductor and the strained contact, whose strain energy is the learned potential's, at the chemical potentials given, which are in the middle of any range that is left free, and against the pure element for any added atoms. That with no reservoir has each cell at the potentials that favour it least, of those that the two crystals allow with the difference between the two mixed elements held as given. A relaxation has settled once its forces are under 0.12 eV/Å and the next step promises under 0.03 eV, or once they are under 0.35 eV/Å and two steps have gained under 0.03 eV.", "check_against_measurements": {"summary": "This method failed its comparison with measurements on such contacts. Against 47 published barriers of cleanly laid contacts on III–V crystals, nearly all pure metals and two on an antimony-covered face, it was 0.30 eV off (root mean square), and 0.19 eV too low on average. The difference between two contacts on one crystal was 0.22 eV off, which is worse than the 0.17 eV of predicting none, though the difference between two semiconductors under one metal did beat that. These compounds, the ordered alloys and interface energies are unchecked. So these values are this method's, and aren't known to be a real contact's.", "properties": {}}, "notes": ["arsenic's chemical potential is against its layers as r²SCAN relaxed them, which lie much further apart than in grey arsenic", "every interface is clean and at 0 K; the search lets the outer 3 to 4 Å of each crystal mix, which for a reactive metal can take up most or all of the contact, as that may be only 11 Å thick", "the search is short and can miss the lowest arrangement, and the barriers have no image lowering or band bending", "the k-mesh is shifted to leave out the zone's centre, so states at a band's very edge aren't sampled; a negative barrier means that the Fermi level lies in the band, and its size is rough", "VASP supplied the band edges' small steps from the k-mesh to the true extrema, and the spin–orbit shift", "the two mixed elements' chemical potentials differ as the energies of formation of GaAs and GaSb do, or as nearly as the contact allows", "Ga₂AsSb is an ordered crystal, which stands for the alloy with equal parts", "a parent compound's calculated gap is 0.2 to 0.4 eV too narrow, so this crystal's is probably narrower than the real alloy's"], "caution": "Some of these results are doubtful; see the notes after them.", "electron_barrier_eV": 0.19, "hole_barrier_eV": 0.23, "hse06_band_gap_eV": 0.41, "interface_energy_J_per_m2": 0.58, "interface_energy_with_no_reservoir_J_per_m2": 0.6, "values_are": "means over the cells", "cells_without_a_result": 0, "barrier_standard_error_eV": 0.1, "barrier_standard_error_is": "from the 0.14 eV by which such a contact's cells usually scatter", "chemical_potentials_against_the_elements_eV": {"Ga": -0.2, "As": -0.63, "Sb": -0.2, "Co": 0.03, "Sn": 0.03}, "cells": [{"contact_face": "(101)", "contact_strains_percent": [0.3, -0.7], "area_angstrom2": 104.6, "formula": "As24Co32Ga54Sb30Sn64", "electron_barrier_eV": 0.19, "hole_barrier_eV": 0.22, "interface_energy_J_per_m2": 0.58, "k_mesh": [4, 2, 1], "largest_force_eV_per_angstrom": 0.047, "relaxation_settled": true, "thickest_mixed_layer_angstrom": 0.0, "contact_atoms": 96, "contact_atoms_over_3.6_angstrom_from_the_semiconductors": 71, "structure_from_the_learned_potential": {"lattice_angstrom": [[8.351, 0.0, 0.0], [0.0, 12.527, 0.0], [-1.674, -3.244, 44.059]], "species": ["Sn", "Sn", "Sn", "Sn", "Co", "Co", "Co", "Co", "Sn", "Sn", "Sn", "Sn", "Sn", "Sn", "Sn", "Sn", "Co", "Co", "Co", "Co", "Sn", "Sn", "Sn", "Sn", "Ga", "Ga", "Ga", "Ga", "Ga", "Ga", "Sb", "Sb", "Sb", "Sb", "Sb", "Sb", "Ga", "Ga", "Ga", "Ga", "Ga", "Ga", "As", "As", "As", "As", "As", "As", "Ga", "Ga", "Ga", "Ga", "Ga", "Ga", "Sb", "Sb", "Sb", "Sb", "Sb", "Sb", "Ga", "Ga", "Ga", "Ga", "Ga", "Ga", "As", "As", "As", "As", "As", "As", "Ga", "Ga", "Ga", "Ga", "Ga", "Ga", "Sb", "Sb", "Sb", "Sb", "Sb", "Sb", "Ga", "Ga", "Ga", "Ga", "Ga", "Ga", "As", "As", "As", "As", "As", "As", "Ga", "Ga", "Ga", "Ga", "Ga", "Ga", "Sb", "Sb", "Sb", "Sb", "Sb", "Sb", "Ga", "Ga", "Ga", "Ga", "Ga", "Ga", "As", "As", "As", "As", "As", "As", "Ga", "Ga", "Ga", "Ga", "Ga", "Ga", "Sb", "Sb", "Sb", "Sb", "Sb", "Sb", "Sn", "Sn", "Sn", "Sn", "Co", "Co", "Co", "Co", "Sn", "Sn", "Sn", "Sn", "Sn", "Sn", "Sn", "Sn", "Co", "Co", "Co", "Co", "Sn", "Sn", "Sn", "Sn", "Sn", "Sn", "Sn", "Sn", "Co", "Co", "Co", "Co", "Sn", "Sn", "Sn", "Sn", "Sn", "Sn", "Sn", "Sn", "Co", "Co", "Co", "Co", "Sn", "Sn", "Sn", "Sn", "Sn", "Sn", "Sn", "Sn", "Co", "Co", "Co", "Co", "Sn", "Sn", "Sn", "Sn", "Sn", "Sn", "Sn", "Sn", "Co", "Co", "Co", "Co", "Sn", "Sn", "Sn", "Sn"], "cartesian_positions_angstrom": [[6.764, 3.31, -16.359], [2.585, 0.139, -16.366], [2.626, 6.464, -16.23], [6.794, 9.529, -16.322], [0.102, 1.216, -16.123], [4.24, 10.593, -16.07], [4.343, 4.358, -15.991], [0.116, 7.441, -15.963], [1.863, 3.351, -15.64], [5.977, 0.177, -15.624], [5.987, 6.431, -15.515], [1.735, 9.635, -15.573], [4.373, 2.254, -14.248], [4.322, 8.584, -14.191], [0.266, 5.465, -14.154], [0.114, 11.726, -14.11], [6.007, 10.587, -14.107], [1.901, 1.211, -14.105], [1.842, 7.656, -13.847], [6.124, 4.278, -13.822], [7.962, 2.29, -13.77], [3.628, 5.179, -13.509], [3.569, 11.658, -13.568], [7.6, 8.383, -13.47], [2.044, 9.593, -12.236], [6.358, 5.999, -12.064], [2.054, 1.924, -11.915], [6.155, 10.5, -11.812], [6.164, 3.057, -11.761], [2.077, 6.752, -11.685], [0.066, 10.407, -10.412], [4.01, 10.314, -10.283], [4.146, 2.117, -10.293], [8.292, 2.194, -10.262], [4.293, 6.348, -10.26], [8.317, 6.209, -10.208], [8.34, 12.513, -8.762], [4.149, 12.474, -8.732], [8.329, 8.379, -8.707], [4.15, 4.217, -8.695], [0.046, 4.181, -8.571], [4.229, 8.363, -8.575], [6.254, -0.027, -7.348], [6.251, 4.171, -7.29], [6.303, 8.365, -7.241], [2.068, 12.545, -7.332], [2.122, 4.194, -7.239], [2.077, 8.352, -7.297], [6.266, 10.457, -5.903], [6.259, 2.07, -5.93], [6.266, 6.254, -5.902], [2.084, 10.448, -5.926], [2.091, 2.083, -5.908], [2.086, 6.291, -5.896], [0.0, 10.439, -4.326], [8.351, 2.088, -4.326], [0.0, 6.264, -4.326], [4.176, 10.439, -4.326], [4.176, 2.088, -4.326], [4.176, 6.264, -4.326], [0.0, 0.0, -2.748], [8.351, 4.176, -2.748], [8.351, 8.351, -2.748], [4.176, 12.527, -2.748], [4.176, 4.176, -2.748], [4.176, 8.351, -2.748], [6.264, 0.0, -1.374], [6.264, 4.176, -1.374], [6.264, 8.351, -1.374], [2.088, 12.527, -1.374], [2.088, 4.176, -1.374], [2.088, 8.351, -1.374], [6.264, 10.439, 0.0], [6.264, 2.088, 0.0], [6.264, 6.264, 0.0], [2.088, 10.439, 0.0], [2.088, 2.088, 0.0], [2.088, 6.264, 0.0], [0.0, 10.439, 1.579], [8.351, 2.088, 1.579], [0.0, 6.264, 1.579], [4.176, 10.439, 1.579], [4.176, 2.088, 1.579], [4.176, 6.264, 1.579], [0.0, 0.0, 3.158], [8.351, 4.176, 3.158], [8.351, 8.351, 3.158], [4.176, 12.527, 3.158], [4.176, 4.176, 3.158], [4.176, 8.351, 3.158], [6.264, 0.0, 4.531], [6.264, 4.176, 4.531], [6.264, 8.351, 4.531], [2.088, 12.527, 4.531], [2.088, 4.176, 4.531], [2.088, 8.351, 4.531], [6.263, 10.444, 5.9], [6.271, 2.093, 5.915], [6.258, 6.255, 5.911], [2.083, 10.442, 5.899], [2.079, 2.098, 5.914], [2.09, 6.251, 5.916], [4.172, 10.408, 7.473], [4.175, 2.116, 7.483], [8.346, 6.219, 7.49], [-0.002, 10.492, 7.484], [4.178, 6.217, 7.516], [-0.0, 2.102, 7.526], [-0.003, 8.359, 8.966], [4.167, 0.0, 8.99], [4.164, 8.318, 9.067], [0.015, 0.029, 9.133], [8.339, 4.168, 9.155], [4.195, 4.151, 9.16], [6.315, 8.313, 10.378], [2.02, 8.332, 10.388], [6.178, 0.02, 10.417], [2.181, 0.03, 10.468], [2.089, 4.169, 10.537], [6.267, 4.132, 10.61], [6.28, 10.42, 11.675], [2.134, 10.405, 11.744], [2.028, 6.297, 11.86], [6.408, 6.303, 11.89], [2.168, 2.102, 11.957], [6.192, 1.983, 12.002], [-0.003, 10.841, 13.238], [4.209, 7.03, 13.256], [4.236, 9.955, 13.34], [0.05, 1.21, 13.375], [0.034, 5.965, 13.659], [4.162, 2.368, 13.774], [6.988, 3.37, 15.372], [2.791, 0.112, 15.348], [6.899, 9.363, 15.431], [2.659, 6.173, 15.539], [4.464, 4.115, 15.809], [4.477, 10.526, 15.784], [0.269, 7.325, 15.844], [0.28, 1.278, 15.868], [1.972, 9.361, 15.969], [6.201, 0.003, 16.0], [6.09, 6.274, 16.064], [1.999, 3.163, 16.141], [0.395, 11.536, 17.354], [4.514, 8.399, 17.409], [4.602, 2.084, 17.448], [0.324, 5.259, 17.508], [6.225, 4.257, 17.888], [2.101, 1.109, 17.846], [6.263, 10.494, 17.832], [2.088, 7.352, 17.87], [3.759, 11.55, 18.119], [7.908, 2.164, 18.188], [7.952, 8.416, 18.168], [3.784, 5.256, 18.212], [2.163, 9.466, 19.483], [6.337, 0.049, 19.487], [2.16, 3.18, 19.517], [6.342, 6.342, 19.53], [3.858, 1.094, 19.887], [8.025, 4.226, 19.908], [3.85, 7.374, 19.884], [8.032, 10.497, 19.858], [1.346, 0.052, 20.18], [5.525, 3.183, 20.232], [1.359, 6.32, 20.227], [5.522, 9.456, 20.185], [3.937, 11.543, 21.566], [8.123, 2.14, 21.591], [3.945, 5.279, 21.597], [8.112, 8.414, 21.569], [5.636, 1.102, 21.925], [1.467, 4.234, 21.929], [5.634, 7.373, 21.913], [1.452, 10.503, 21.899], [3.145, 2.147, 22.273], [7.318, 5.275, 22.275], [3.136, 8.412, 22.25], [7.315, 11.543, 22.248], [1.55, 6.314, 23.636], [5.719, 9.451, 23.619], [1.552, 0.056, 23.628], [5.733, 3.182, 23.653], [3.225, 10.485, 23.949], [7.415, 1.094, 23.981], [3.232, 4.227, 23.996], [7.397, 7.355, 23.966], [0.738, 9.451, 24.297], [4.913, 0.063, 24.31], [0.754, 3.187, 24.338], [4.925, 6.318, 24.325], [3.322, 8.407, 25.669], [7.507, 11.548, 25.653], [3.342, 2.159, 25.711], [7.517, 5.27, 25.711], [4.987, 10.491, 25.982], [0.853, 1.103, 26.023], [5.03, 4.236, 26.019], [0.822, 7.356, 25.981], [2.526, 11.53, 26.376], [6.725, 2.15, 26.422], [2.528, 5.269, 26.408], [6.69, 8.39, 26.37]]}, "structure_relaxed_in_r2scan": {"lattice_angstrom": [[8.351, 0.0, 0.0], [0.0, 12.527, 0.0], [-1.653, -3.245, 44.127]], "species": ["Sn", "Sn", "Sn", "Sn", "Co", "Co", "Co", "Co", "Sn", "Sn", "Sn", "Sn", "Sn", "Sn", "Sn", "Sn", "Co", "Co", "Co", "Co", "Sn", "Sn", "Sn", "Sn", "Ga", "Ga", "Ga", "Ga", "Ga", "Ga", "Sb", "Sb", "Sb", "Sb", "Sb", "Sb", "Ga", "Ga", "Ga", "Ga", "Ga", "Ga", "As", "As", "As", "As", "As", "As", "Ga", "Ga", "Ga", "Ga", "Ga", "Ga", "Sb", "Sb", "Sb", "Sb", "Sb", "Sb", "Ga", "Ga", "Ga", "Ga", "Ga", "Ga", "As", "As", "As", "As", "As", "As", "Ga", "Ga", "Ga", "Ga", "Ga", "Ga", "Sb", "Sb", "Sb", "Sb", "Sb", "Sb", "Ga", "Ga", "Ga", "Ga", "Ga", "Ga", "As", "As", "As", "As", "As", "As", "Ga", "Ga", "Ga", "Ga", "Ga", "Ga", "Sb", "Sb", "Sb", "Sb", "Sb", "Sb", "Ga", "Ga", "Ga", "Ga", "Ga", "Ga", "As", "As", "As", "As", "As", "As", "Ga", "Ga", "Ga", "Ga", "Ga", "Ga", "Sb", "Sb", "Sb", "Sb", "Sb", "Sb", "Sn", "Sn", "Sn", "Sn", "Co", "Co", "Co", "Co", "Sn", "Sn", "Sn", "Sn", "Sn", "Sn", "Sn", "Sn", "Co", "Co", "Co", "Co", "Sn", "Sn", "Sn", "Sn", "Sn", "Sn", "Sn", "Sn", "Co", "Co", "Co", "Co", "Sn", "Sn", "Sn", "Sn", "Sn", "Sn", "Sn", "Sn", "Co", "Co", "Co", "Co", "Sn", "Sn", "Sn", "Sn", "Sn", "Sn", "Sn", "Sn", "Co", "Co", "Co", "Co", "Sn", "Sn", "Sn", "Sn", "Sn", "Sn", "Sn", "Sn", "Co", "Co", "Co", "Co", "Sn", "Sn", "Sn", "Sn"], "cartesian_positions_angstrom": [[6.756, 3.296, -16.398], [2.575, 0.133, -16.369], [2.6, 6.45, -16.257], [6.775, 9.532, -16.34], [0.101, 1.234, -16.154], [4.226, 10.613, -16.098], [4.34, 4.372, -16.006], [0.089, 7.454, -15.99], [1.861, 3.337, -15.691], [5.966, 0.161, -15.651], [5.978, 6.42, -15.573], [1.705, 9.629, -15.618], [4.373, 2.266, -14.276], [4.301, 8.618, -14.258], [0.256, 5.498, -14.191], [0.109, 11.762, -14.159], [6.008, 10.58, -14.08], [1.919, 1.212, -14.073], [1.801, 7.698, -13.817], [6.148, 4.221, -13.758], [8.012, 2.335, -13.805], [3.651, 5.183, -13.532], [3.597, 11.662, -13.573], [7.574, 8.387, -13.47], [2.064, 9.637, -12.234], [6.383, 6.005, -12.039], [2.049, 1.898, -11.886], [6.137, 10.537, -11.789], [6.174, 3.106, -11.682], [2.098, 6.77, -11.678], [0.078, 10.413, -10.411], [3.99, 10.312, -10.248], [4.147, 2.108, -10.275], [8.293, 2.169, -10.248], [4.31, 6.355, -10.254], [8.334, 6.188, -10.195], [8.335, 12.502, -8.75], [4.143, 12.474, -8.721], [8.33, 8.37, -8.714], [4.142, 4.22, -8.688], [0.042, 4.164, -8.555], [4.238, 8.353, -8.556], [6.25, -0.034, -7.342], [6.242, 4.17, -7.286], [6.314, 8.363, -7.231], [2.063, 12.545, -7.325], [2.119, 4.194, -7.226], [2.075, 8.342, -7.299], [6.267, 10.453, -5.899], [6.258, 2.07, -5.931], [6.268, 6.249, -5.901], [2.083, 10.44, -5.93], [2.092, 2.08, -5.905], [2.084, 6.292, -5.892], [0.0, 10.439, -4.326], [8.351, 2.088, -4.326], [0.0, 6.264, -4.326], [4.176, 10.439, -4.326], [4.176, 2.088, -4.326], [4.176, 6.264, -4.326], [0.0, 0.0, -2.748], [8.351, 4.176, -2.748], [8.351, 8.351, -2.748], [4.176, 12.527, -2.748], [4.176, 4.176, -2.748], [4.176, 8.351, -2.748], [6.264, 0.0, -1.374], [6.264, 4.176, -1.374], [6.264, 8.351, -1.374], [2.088, 12.527, -1.374], [2.088, 4.176, -1.374], [2.088, 8.351, -1.374], [6.264, 10.439, 0.0], [6.264, 2.088, 0.0], [6.264, 6.264, 0.0], [2.088, 10.439, 0.0], [2.088, 2.088, 0.0], [2.088, 6.264, 0.0], [0.0, 10.439, 1.579], [8.351, 2.088, 1.579], [0.0, 6.264, 1.579], [4.176, 10.439, 1.579], [4.176, 2.088, 1.579], [4.176, 6.264, 1.579], [0.0, 0.0, 3.158], [8.351, 4.176, 3.158], [8.351, 8.351, 3.158], [4.176, 12.527, 3.158], [4.176, 4.176, 3.158], [4.176, 8.351, 3.158], [6.264, 0.0, 4.531], [6.264, 4.176, 4.531], [6.264, 8.351, 4.531], [2.088, 12.527, 4.531], [2.088, 4.176, 4.531], [2.088, 8.351, 4.531], [6.261, 10.443, 5.902], [6.269, 2.09, 5.914], [6.256, 6.257, 5.912], [2.082, 10.44, 5.903], [2.076, 2.099, 5.914], [2.091, 6.248, 5.918], [4.171, 10.398, 7.473], [4.172, 2.117, 7.476], [8.343, 6.219, 7.485], [-0.006, 10.498, 7.482], [4.176, 6.217, 7.515], [-0.004, 2.1, 7.519], [-0.014, 8.36, 8.958], [4.156, -0.004, 8.975], [4.154, 8.312, 9.073], [0.01, 0.032, 9.131], [8.32, 4.165, 9.143], [4.194, 4.148, 9.15], [6.305, 8.303, 10.37], [2.002, 8.336, 10.382], [6.172, 0.015, 10.396], [2.172, 0.033, 10.455], [2.076, 4.172, 10.493], [6.256, 4.131, 10.601], [6.261, 10.415, 11.656], [2.114, 10.415, 11.756], [2.0, 6.284, 11.836], [6.393, 6.302, 11.91], [2.163, 2.119, 11.926], [6.164, 1.97, 11.991], [-0.049, 10.881, 13.238], [4.158, 7.061, 13.221], [4.227, 9.961, 13.328], [0.043, 1.237, 13.348], [0.024, 5.912, 13.661], [4.133, 2.382, 13.757], [6.962, 3.332, 15.414], [2.76, 0.101, 15.324], [6.873, 9.352, 15.419], [2.667, 6.172, 15.527], [4.459, 4.101, 15.781], [4.491, 10.52, 15.76], [0.283, 7.316, 15.802], [0.279, 1.291, 15.831], [1.981, 9.334, 15.955], [6.203, -0.027, 15.991], [6.104, 6.24, 16.061], [2.002, 3.142, 16.15], [0.412, 11.555, 17.342], [4.523, 8.426, 17.409], [4.611, 2.1, 17.451], [0.35, 5.289, 17.504], [6.24, 4.25, 17.903], [2.096, 1.104, 17.862], [6.28, 10.49, 17.846], [2.107, 7.343, 17.888], [3.766, 11.561, 18.101], [7.916, 2.167, 18.187], [7.964, 8.426, 18.151], [3.799, 5.265, 18.209], [2.177, 9.464, 19.485], [6.348, 0.047, 19.482], [2.174, 3.174, 19.525], [6.357, 6.339, 19.526], [3.869, 1.1, 19.89], [8.05, 4.233, 19.905], [3.878, 7.392, 19.9], [8.047, 10.497, 19.875], [1.362, 0.046, 20.188], [5.542, 3.179, 20.241], [1.381, 6.32, 20.243], [5.544, 9.455, 20.2], [3.955, 11.558, 21.584], [8.135, 2.154, 21.606], [3.956, 5.294, 21.612], [8.128, 8.426, 21.589], [5.646, 1.11, 21.93], [1.473, 4.24, 21.938], [5.645, 7.374, 21.925], [1.467, 10.513, 21.909], [3.153, 2.159, 22.282], [7.326, 5.291, 22.274], [3.148, 8.431, 22.258], [7.328, 11.564, 22.254], [1.553, 6.303, 23.656], [5.728, 9.435, 23.644], [1.559, 0.045, 23.644], [5.734, 3.171, 23.666], [3.233, 10.483, 23.972], [7.413, 1.098, 23.998], [3.226, 4.229, 24.013], [7.41, 7.357, 23.988], [0.748, 9.442, 24.31], [4.918, 0.056, 24.325], [0.756, 3.175, 24.351], [4.932, 6.313, 24.331], [3.328, 8.413, 25.694], [7.514, 11.553, 25.666], [3.339, 2.164, 25.73], [7.514, 5.273, 25.73], [4.997, 10.496, 26.002], [0.86, 1.096, 26.032], [5.028, 4.25, 26.018], [0.822, 7.354, 26.009], [2.529, 11.536, 26.4], [6.726, 2.164, 26.45], [2.532, 5.284, 26.443], [6.694, 8.402, 26.406]]}}, {"contact_face": "(301)", "contact_strains_percent": [1.4, -6.4], "area_angstrom2": 52.3, "formula": "As12Co13Ga26Sb15Sn25", "electron_barrier_eV": 0.18, "hole_barrier_eV": 0.23, "interface_energy_J_per_m2": 0.58, "k_mesh": [6, 4, 1], "largest_force_eV_per_angstrom": 0.049, "relaxation_settled": true, "thickest_mixed_layer_angstrom": 0.0, "contact_atoms": 38, "contact_atoms_over_3.6_angstrom_from_the_semiconductors": 25, "structure_from_the_learned_potential": {"lattice_angstrom": [[4.176, 4.176, 0.0], [-8.351, 4.176, 0.0], [-5.014, 1.06, 40.13]], "species": ["Co", "Sn", "Sn", "Co", "Sn", "Sn", "Co", "Sn", "Sn", "Co", "Ga", "Ga", "Sb", "Sb", "Sb", "Ga", "Ga", "Ga", "As", "As", "As", "Ga", "Ga", "Ga", "Sb", "Sb", "Sb", "Ga", "Ga", "Ga", "As", "As", "As", "Ga", "Ga", "Ga", "Sb", "Sb", "Sb", "Ga", "Ga", "Ga", "As", "As", "As", "Ga", "Ga", "Ga", "Sb", "Sb", "Sb", "Ga", "Ga", "Ga", "As", "As", "As", "Ga", "Ga", "Ga", "Sb", "Sb", "Sb", "Sn", "Co", "Sn", "Sn", "Sn", "Co", "Sn", "Co", "Sn", "Sn", "Co", "Sn", "Sn", "Co", "Sn", "Sn", "Co", "Sn", "Sn", "Co", "Sn", "Sn", "Co", "Sn", "Sn", "Co", "Sn", "Sn"], "cartesian_positions_angstrom": [[-6.955, 4.718, -15.598], [-0.192, 4.986, -15.037], [-2.941, 6.356, -15.016], [-0.391, 2.349, -14.586], [2.134, 2.481, -13.998], [-4.818, 3.892, -13.62], [-2.194, 4.18, -13.652], [0.189, 0.303, -13.003], [-2.511, 1.762, -12.813], [-4.022, 6.156, -12.731], [-0.183, 3.593, -12.441], [-1.84, 5.876, -11.961], [-4.74, 6.233, -10.366], [0.615, 2.114, -10.244], [-4.048, 2.08, -10.226], [-4.217, 8.303, -8.731], [-4.249, 4.212, -8.702], [0.083, 4.172, -8.629], [-6.308, 4.135, -7.298], [2.127, 4.223, -7.233], [-2.092, 4.189, -7.357], [-2.089, 6.242, -5.915], [-6.264, 6.256, -5.914], [-2.087, 2.142, -5.903], [-4.176, 2.088, -4.326], [-4.176, 6.264, -4.326], [0.0, 2.088, -4.326], [-4.176, 4.176, -2.748], [0.0, 0.0, -2.748], [0.0, 4.176, -2.748], [-6.264, 4.176, -1.374], [2.088, 4.176, -1.374], [-2.088, 4.176, -1.374], [-2.088, 6.264, 0.0], [-6.264, 6.264, 0.0], [-2.088, 2.088, 0.0], [-4.176, 2.088, 1.579], [-4.176, 6.264, 1.579], [0.0, 2.088, 1.579], [-4.176, 4.176, 3.158], [0.0, 0.0, 3.158], [0.0, 4.176, 3.158], [-6.264, 4.176, 4.531], [2.088, 4.176, 4.531], [-2.088, 4.176, 4.531], [-2.092, 6.261, 5.919], [-6.26, 6.26, 5.895], [-2.091, 2.096, 5.9], [0.004, 2.085, 7.473], [-4.166, 2.079, 7.5], [-4.192, 6.259, 7.499], [-0.031, 0.011, 9.061], [-4.197, 4.168, 9.081], [0.057, 4.155, 9.07], [-2.043, 4.176, 10.396], [-6.334, 4.147, 10.444], [2.118, 4.15, 10.54], [-2.1, 6.223, 11.822], [-2.125, 2.137, 11.833], [-6.184, 6.179, 11.906], [-4.228, 2.638, 13.376], [0.012, 2.322, 13.391], [-4.099, 5.58, 13.479], [0.078, 0.128, 15.163], [-3.798, 6.12, 15.894], [0.388, 3.672, 16.008], [-1.268, 6.128, 16.054], [-6.026, 5.304, 16.888], [2.652, 3.676, 16.964], [-3.269, 3.893, 17.056], [0.726, 5.613, 17.761], [-0.868, 1.733, 17.905], [-3.578, 7.186, 18.21], [-5.243, 3.229, 18.693], [1.486, 3.415, 19.169], [-1.312, 4.812, 19.138], [-7.065, 5.042, 19.645], [-3.072, 2.465, 20.121], [-4.484, 5.239, 20.13], [-0.521, 2.689, 20.632], [-2.131, 7.066, 21.14], [3.43, 4.306, 21.129], [-2.347, 4.49, 21.645], [1.624, 1.921, 22.11], [0.219, 4.714, 22.123], [-4.157, 6.324, 22.612], [-1.566, 2.352, 23.157], [-4.368, 3.746, 23.13], [2.368, 3.958, 23.573], [-2.041, 5.557, 24.134], [-7.621, 4.19, 24.154]]}, "structure_relaxed_in_r2scan": {"lattice_angstrom": [[4.176, 4.176, 0.0], [-8.351, 4.176, 0.0], [-5.025, 1.028, 40.148]], "species": ["Co", "Sn", "Sn", "Co", "Sn", "Sn", "Co", "Sn", "Sn", "Co", "Ga", "Ga", "Sb", "Sb", "Sb", "Ga", "Ga", "Ga", "As", "As", "As", "Ga", "Ga", "Ga", "Sb", "Sb", "Sb", "Ga", "Ga", "Ga", "As", "As", "As", "Ga", "Ga", "Ga", "Sb", "Sb", "Sb", "Ga", "Ga", "Ga", "As", "As", "As", "Ga", "Ga", "Ga", "Sb", "Sb", "Sb", "Ga", "Ga", "Ga", "As", "As", "As", "Ga", "Ga", "Ga", "Sb", "Sb", "Sb", "Sn", "Co", "Sn", "Sn", "Sn", "Co", "Sn", "Co", "Sn", "Sn", "Co", "Sn", "Sn", "Co", "Sn", "Sn", "Co", "Sn", "Sn", "Co", "Sn", "Sn", "Co", "Sn", "Sn", "Co", "Sn", "Sn"], "cartesian_positions_angstrom": [[-6.945, 4.727, -15.595], [-0.189, 5.0, -15.04], [-2.906, 6.377, -14.978], [-0.383, 2.353, -14.624], [2.13, 2.486, -13.975], [-4.792, 3.906, -13.584], [-2.174, 4.184, -13.643], [0.177, 0.314, -13.004], [-2.491, 1.768, -12.808], [-4.031, 6.163, -12.708], [-0.156, 3.591, -12.468], [-1.857, 5.861, -11.941], [-4.764, 6.234, -10.34], [0.623, 2.092, -10.234], [-4.063, 2.08, -10.223], [-4.215, 8.304, -8.714], [-4.256, 4.212, -8.676], [0.075, 4.167, -8.619], [-6.308, 4.121, -7.273], [2.121, 4.216, -7.226], [-2.1, 4.184, -7.34], [-2.086, 6.229, -5.902], [-6.265, 6.248, -5.913], [-2.09, 2.136, -5.898], [-4.176, 2.088, -4.326], [-4.176, 6.264, -4.326], [0.0, 2.088, -4.326], [-4.176, 4.176, -2.748], [0.0, 0.0, -2.748], [0.0, 4.176, -2.748], [-6.264, 4.176, -1.374], [2.088, 4.176, -1.374], [-2.088, 4.176, -1.374], [-2.088, 6.264, 0.0], [-6.264, 6.264, 0.0], [-2.088, 2.088, 0.0], [-4.176, 2.088, 1.579], [-4.176, 6.264, 1.579], [0.0, 2.088, 1.579], [-4.176, 4.176, 3.158], [0.0, 0.0, 3.158], [0.0, 4.176, 3.158], [-6.264, 4.176, 4.531], [2.088, 4.176, 4.531], [-2.088, 4.176, 4.531], [-2.091, 6.259, 5.926], [-6.259, 6.258, 5.901], [-2.092, 2.097, 5.907], [0.004, 2.09, 7.472], [-4.168, 2.082, 7.504], [-4.193, 6.259, 7.502], [-0.038, 0.02, 9.057], [-4.205, 4.169, 9.089], [0.059, 4.155, 9.075], [-2.049, 4.18, 10.387], [-6.343, 4.151, 10.435], [2.118, 4.155, 10.524], [-2.114, 6.222, 11.812], [-2.131, 2.141, 11.82], [-6.187, 6.188, 11.896], [-4.237, 2.66, 13.36], [0.001, 2.332, 13.394], [-4.119, 5.558, 13.466], [0.126, 0.154, 15.189], [-3.798, 6.123, 15.869], [0.425, 3.704, 15.976], [-1.276, 6.179, 16.072], [-6.018, 5.325, 16.856], [2.67, 3.68, 16.953], [-3.256, 3.895, 17.043], [0.739, 5.614, 17.728], [-0.869, 1.742, 17.857], [-3.57, 7.189, 18.19], [-5.241, 3.222, 18.662], [1.485, 3.414, 19.137], [-1.29, 4.814, 19.127], [-7.051, 5.028, 19.635], [-3.061, 2.463, 20.106], [-4.479, 5.217, 20.124], [-0.516, 2.682, 20.612], [-2.148, 7.056, 21.118], [3.422, 4.317, 21.12], [-2.34, 4.492, 21.683], [1.621, 1.925, 22.104], [0.217, 4.705, 22.13], [-4.177, 6.337, 22.614], [-1.569, 2.347, 23.168], [-4.371, 3.748, 23.148], [2.336, 3.975, 23.578], [-2.048, 5.555, 24.144], [-7.644, 4.186, 24.177]]}}], "notes_on_the_results": {"notes": ["at electron barriers under 0.19 eV the Fermi level is inside r²SCAN's own conduction band, whose electrons may hold the barrier up", "along (001) this ordered alloy is a stack of pure planes, and the search tried only three of each face's four endings, so which parent compound's layer meets the contact, and a surplus of up to a plane, may come from that limit or from only a slight preference"]}, "run_times": ["structure search with the learned potential PET-MAD, 5 runs (91 to 204 atoms): 361 to 530 s each on 16 vCPUs (AMD EPYC, Intel Xeon).", "r²SCAN relaxation in our DFT code (204 atoms): 451 s on 60 vCPUs (AMD EPYC).", "r²SCAN single point in our DFT code (204 atoms): 597 s on 60 vCPUs (AMD EPYC).", "r²SCAN relaxation in our DFT code (91 atoms): 73 s on 16 vCPUs (AMD EPYC).", "r²SCAN single point in our DFT code (91 atoms): 275 s on 16 vCPUs (AMD EPYC)."]}